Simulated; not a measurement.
{"formula": "Ti3SiC2", "space_group": "P6_3/mmc", "property": "surface energy and work function", "of": {"face": "(1 0 -1 0)", "termination": "half a plane of TiSi, with TiC at 0.89 Å beneath it as cut"}, "method": {"name": "r²SCAN on a slab", "program": "dft", "known_error": "In our r²SCAN tests, work functions were 0.2 eV too low on average and up to 0.7 (37 faces of 16 crystals), and five elements' mean surface energies within 21% of measurement; compounds' are untested."}, "notes": ["The surface stress is rough: in our test on one face of a metal, it went from 0.8 to 1.9 N/m with the mesh and the thickness.", "The cut leaves half of one plane on each side, and a face that ends in a whole plane can have very different values.", "The cut breaks 33.2 Ti–Ti (2.97 to 3.07 Å), 18.4 Ti–C (2.09 to 2.19 Å) and 7.4 Ti–Si (2.70 Å) bonds per nm², for the two new faces together.", "The slab is bare and stoichiometric. A learned potential (PET-OMat) chose its cut and starting positions, from which r²SCAN relaxed it. A reconstruction may have been missed, and no other thickness was tried."], "values": {"surface_energy_J_per_m2": 2.9, "work_function_eV": 4.19, "tensile_surface_stress_averaged_over_directions_N_per_m": 0.9, "outer_atoms_move_out_from_slab_middle_A": {"Ti": -0.2, "Si": -0.19}}, "measured": ["Measured on Ti3SiC2 (P63/mmc): work function 5.07 eV."], "structure": {"cell": {"a": 3.067, "c": 17.68}, "sites": [["Ti", "2a", 0, 0, 0], ["Ti", "4f", "1/3", "2/3", 0.1349], ["Si", "2b", 0, 0, 0.25], ["C", "4f", "1/3", "2/3", 0.5725]], "relaxed_in": "r²SCAN", "starting_structure": "a measured one from the Crystallography Open Database", "slab": {"atoms": 48, "thickness_A": 10.6, "surface_cell": {"a": 3.07, "b": 17.68, "gamma": 90.0}}}, "ground_state": {"method": "r²SCAN", "program": "dft", "energy_above_hull_meV_per_atom": 0, "magnetic_order": "none"}, "run_times": {"this_property": ["The learned potential PET-OMat, first guess at the structure, which DFT may not use (12 atoms): 8 s on 4 vCPUs (AMD EPYC).", "The learned potential PET-OMat, screening and relaxations of candidate slabs, 4 runs: from 56 s (at most 200 atoms, 1 face) to 3.5 min (at most 112 atoms, 13 faces) on 16 vCPUs (Intel Xeon), summing to 6.8 min.", "r²SCAN relaxation in a fixed cell, 3 runs (cell with vacuum): from 2.7 min (24 atoms, 84 k-points, 5 steps) to 11 min (48 atoms, 36 k-points, 6 steps) on 16 vCPUs (AMD EPYC), summing to 17 min.", "r²SCAN single point, 5 runs: from 21 s (24 atoms, 792 k-points) to 3.2 min (48 atoms, 72 k-points, cell with vacuum) on 16 vCPUs, summing to 5.3 min.", "r²SCAN single point (12 atoms, 1,404 k-points): 2.3 min on 4 vCPUs (Intel Xeon).", "Together these used 8.0 vCPU-hours.", "These runs were for 3 cuts of its faces together."]}}